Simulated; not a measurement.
{"formula": "HfS2", "space_group": "P-3m1", "property": "point defect", "of": {"defect": "Nb on Hf's site"}, "method": {"name": "HSE06 supercell at one k-point, with the atoms relaxed from where r²SCAN+rVV10 left them after a search in PBEsol, and corrected for its size, with r²SCAN+rVV10's changes of energy in a larger supercell of 108 atoms", "program": "VASP 6.6.1, with our DFT code for the band gap and the permittivities, and pydefect 0.10.1 for the correction", "known_error": "Twenty donors' levels were 0.13 eV from measured ones on average, but the eight deeper than 0.1 eV were 0.3 off and the worst 1.2; those tests had no larger supercell and no relaxation in the hybrid."}, "notes": ["Charges from +1 to −1 were calculated, in a supercell of 54 atoms whose images lie 10.9 Å apart. There, at one mean-value k-point, away from Γ, VASP relaxed nine defect structures with PBEsol, and then, with r²SCAN+rVV10, the best at each charge that the defect held. A relaxation stops, often at its first step in the second functional, once it is predicted to gain under 4 meV more in the first or 8 meV in the second, and that gain is counted. One that runs out of steps may have up to 50 meV left. The size correction (after Kumagai and Oba) uses a static permittivity of 5 to 36 by axis.", "Where Nb has a partly filled d or f shell, its levels are less sure, since its starting structures and spins are r²SCAN's, and a hybrid too can misplace such a shell.", "Each charge's spin was chosen in PBEsol, at a k-point that splits degenerate levels, so a higher one may be the true one. Only the nearest neighbours are listed, so longer bonds may be left out.", "The remaining notes are on the crystal's structure and ground state.", "The gap in r²SCAN+rVV10 is typically 20 to 30% too narrow, by our tests."], "caution": "The crystal's structure or ground state is in some doubt; see the notes after the results.", "values": {"host_band_gap_eV": 1.88, "stable_charges": [1, 0, -1], "transition_levels": [{"charges": "+1/0", "above_valence_band_eV": 0.96, "below_conduction_band_eV": 0.92}, {"charges": "0/-1", "above_valence_band_eV": 1.44, "below_conduction_band_eV": 0.44}], "capture_of_a_carrier": {"charge_before": 0, "captures": "hole", "zero_phonon_line_eV": 0.96, "relaxation_energy_eV": 0.34, "mean_phonon_energy_meV": 35, "huang_rhys_factor": 9.7, "classical_barrier_to_nonradiative_capture_eV": 0.28, "emission_peak_if_radiative_eV": 0.62, "emission_width_at_300_K_eV": 0.33}}, "structure": {"cell": {"a": 3.63, "c": 5.88}, "sites": [["Hf", "1a", 0, 0, 0], ["S", "2d", "1/3", "2/3", 0.2445]], "relaxed_in": "r²SCAN+rVV10", "starting_structure": "a calculated one from the Materials Project"}, "ground_state": {"method": "r²SCAN+rVV10", "program": "our DFT code", "energy_above_hull_meV_per_atom": 0, "magnetic_order": "none"}, "notes_on_the_results": {"notes": ["VASP then relaxed the perfect cell and three of the defect's structures in HSE06, on the same lattice but without dispersion forces. The perfect cell's atoms moved by up to 0.01 Å, which gained 0.01 eV, and the defect's structures were given the same moves beforehand. The valence-band top is the perfect cell's highest level, moved by r²SCAN's step from its k-point to the true top. The gap of 1.88 eV is HSE06's by our DFT code on r²SCAN's structure, plus the 0.02 eV by which relaxing widened it at the cell's k-point. These values leave out spin–orbit coupling, which hardly changes the ground state's gap.", "With r²SCAN+rVV10, VASP also relaxed the states that are stable or nearly so in a larger supercell, of 108 atoms whose images lie 13.9 Å apart, and corrected them likewise. That changed their energies by −0.06 eV at +1, +0.04 eV at 0 and −0.01 eV at −1. HSE06 wasn't run in that cell, and its energies at those charges are given the same changes.", "As the Fermi level rises through the gap, the defect's charge goes from +1 to 0, then −1. (+1/0) lies 0.96 eV above the valence-band top and 0.92 eV below the conduction-band bottom. (0/−1) lies 1.44 eV above the valence-band top and 0.44 eV below the conduction-band bottom.", "Counting from the valence-band top, the study from r²SCAN+rVV10's energies, in HSE06's gap of 1.86 eV on r²SCAN's structure, has (+1/0) at 1.06 eV; (0/−1) at 1.41 eV.", "At a charge of +1, it has 6 S at 2.45 to 2.48 Å, where Hf had 6 S at 2.54 Å. At a charge of 0, with one unpaired electron and 84% of the atoms' spin on one Nb, it has 6 S at 2.47 to 2.53 Å, where Hf had 6 S at 2.54 Å. At a charge of −1, with two unpaired electrons and 82% of the atoms' spin on one Nb, it has 6 S at 2.53 to 2.58 Å, where Hf had 6 S at 2.54 Å.", "The defect's own relaxation in HSE06 gained 0.01 eV at +1, 0.01 eV at 0 and 0.01 eV at −1.", "At a charge of 0 the defect can capture a hole from the valence-band top, which frees 0.96 eV. The atoms then move, by 1.8 amu^½ Å in mass-weighted distance, and give 0.34 eV to phonons, so the emission peaks at 0.62 eV. Of that relaxation, 0.19 eV is the correction for the cell's size, mostly for the ions' polarisation beyond it. The motion and its forces are only those within the cell. By the forces that set off that motion, the phonons' mean energy is 35 meV, and so the Huang–Rhys factor is 9.7. That makes the band 0.26 eV wide at half its height in the cold, and 0.33 eV at 300 K. The two states' parabolas cross 0.28 eV up, which is the classical barrier to capture without light. Any error in HSE06's gap passes into these energies. Stiff modes rule the phonons' mean energy, so the Huang–Rhys factor is a lower bound. In our one test, HSE06 put the emission of C in GaN 0.6 eV too low.", "The remaining notes are on the crystal's structure and ground state.", "Only estimates put some other structures of this formula higher, so one may still be lower. They rest on stored DFT results in our DFT code's r²SCAN, shifted by a fit to the scale of our DFT code's r²SCAN+rVV10. Only the shift depends on structures that a learned potential relaxed."]}, "run_times": {"this_property": ["Our DFT code, r²SCAN single point, 2 runs (3 atoms): 3 s (196 k-points) and 5 s (700 k-points) on 4 vCPUs (AMD EPYC).", "Our DFT code, r²SCAN single point with band energies, 3 runs (3 atoms): from 4 s (320 k-points, bands at 4 k-points) to 6 s (196 k-points, bands at 119 k-points) on 4 vCPUs (AMD EPYC), summing to 15 s.", "Our DFT code, HSE06 single point with band energies (3 atoms, 288 k-points, bands at 4 k-points): 27 s on 16 vCPUs (AMD EPYC).", "Our DFT code, r²SCAN DFPT Γ-point phonons, permittivity and Born charges with their ground state (3 atoms, 288 k-points, 288-point k-mesh for the density and further k-points of its own for the field's response): 22 s on 4 vCPUs (AMD EPYC).", "pydefect, finite-size charge corrections, 15 runs: 2 to 3 s each on 4 vCPUs (AMD EPYC), summing to 41 s.", "Its runs, timed or not, include those on the perfect crystal, and the semilocal search for the defect's structures."]}}